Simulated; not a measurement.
{"formula": "NpIn7", "space_group": "Fm-3m", "property": "Bader charges", "method": {"name": "r²SCAN, with Bader's analysis of the density", "program": "our DFT code", "known_error": "In our tests on over 100 crystals, our DFT code's and VASP's mean charges of an element differed by 0.01 e in the median, and by about 0.3 e at most, in perchlorates, where our DFT code's match a calculation with all the electrons."}, "notes": ["Sites are numbered by element in the order of the structure's list, and are given only where an element's atoms differ by 0.05 e or more.", "A Bader charge is not an oxidation state: in a salt it's usually smaller, and in an alloy it also counts how the atoms share the space.", "Our own script averages the atoms' charges, and gives any maximum of the density on a bond between two like atoms of a non-metal or metalloid to those atoms.", "Electrons between the atoms, as in an electride, count as an atom's unless the density has a maximum there.", "The values leave out spin–orbit coupling.", "The remaining notes are on the crystal's structure and ground state.", "A partly filled 5f shell has several states in r²SCAN, and a calculation can end in one that is up to 0.1 eV per atom above the lowest, with another gap and another ranking of the magnetic orders. In our tests, r²SCAN's volumes for metals with moments on uranium, plutonium or americium ran from 6% too small to 15% too large.", "The ground state's moments on neptunium are the spins alone, without the orbital moments that spin–orbit coupling brings. The real moments on neptunium, and their order, may be quite different, and in many such metals they vanish.", "DFT can miss strong correlation in the 5f bands of neptunium, so the real states at the Fermi level may be quite different.", "r²SCAN can give a metal moments that are too large, or that the real one lacks, and can choose the wrong order."], "caution": "The crystal's structure or ground state is in some doubt; see the notes after the results.", "values": {"mean_charges_e": {"Np": 1.09, "In": -0.16}, "charges_of_unlike_sites_e": {"In1": 0.04, "In2": -0.19}, "mean_basin_volumes_Å3": {"Np": 24.7, "In": 26.1}}, "structure": {"cell": {"a": 9.4}, "sites": [["Np", "4a", 0, 0, 0], ["In", "4b", 0.5, 0.5, 0.5], ["In", "24d", 0, 0.25, 0.25]], "relaxed_in": "r²SCAN", "starting_structure": "a calculated one from the Alexandria database"}, "ground_state": {"method": "r²SCAN", "program": "our DFT code", "energy_above_hull_meV_per_atom": null, "magnetic_order": "antiferromagnetic", "kind_of_order_is_decided_in_this_method": false}, "notes_on_the_results": {"notes": ["The remaining notes are on the crystal's structure and ground state.", "In its magnetic order, a distortion strains the crystal by up to 0.4%, which is averaged out in the structure that is given.", "Its orders lie further apart than couplings of spins could put them, mostly by their fillings of the 5f orbitals, so the order is in doubt."]}, "run_times": {"this_property": ["Our DFT code, r²SCAN single point with Bader charges (16 atoms, 256 k-points, spin-polarised): 52 s on 16 vCPUs (Intel Xeon)."]}}